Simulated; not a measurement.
{"material": "amorphous Zn₄₃In₃₃Sn₂₄ oxide", "nominal_atomic_percent": {"In": 13.72, "O": 58.42, "Sn": 9.98, "Zn": 17.88}, "how_its_cells_were_made": "The learned potential PET-MAD-S 1.6 cooled 6 melts of about 101 atoms (starting temperature 3400 to 4000 K) at 75 to 87 K/ps, with its pressure corrected to DFT's, to 45% of their starting temperature, and then to 300 K in a few ps. VASP, in r²SCAN+rVV10 without spin, then relaxed each glass's atoms and volume at 0 K. Springs kept the hot anions from pairing. So fast a quench leaves more disorder than a real glass has, and the composition may really crystallise or unmix.", "cell": "Number 5 of 6. One cell's values scatter about the glass's.", "atoms_in_the_cell": {"In": 14, "O": 59, "Sn": 10, "Zn": 18}, "structure": {"method": "A learned potential's quench, last relaxed in r²SCAN+rVV10 by our DFT code.", "cubic_cell_side_angstrom": 10.896, "positions_angstrom": {"In": [[0.31, 2.65, 4.31], [6.34, 1.65, 8.14], [7.26, 7.22, 8.41], [3.61, 3.86, 1.74], [3.72, 6.1, 4.67], [8.99, 4.06, 9.64], [1.41, 10.06, 9.54], [4.26, 6.81, 10.62], [1.69, 1.38, 1.78], [4.94, 3.18, 5.12], [10.44, 10.27, 4.14], [9.26, 7.32, 1.95], [8.21, 4.16, 6.03], [0.56, 4.5, 7.49]], "O": [[10.78, 9.01, 2.47], [8.38, 10.88, 4.08], [0.21, 9.21, 5.75], [3.4, 8.02, 1.65], [2.59, 5.35, 8.28], [7.31, 2.91, 9.68], [5.11, 10.68, 7.79], [8.01, 0.56, 7.31], [3.2, 2.35, 6.05], [7.12, 9.19, 9.04], [0.4, 1.09, 5.76], [5.81, 0.78, 10.21], [0.07, 5.22, 9.98], [2.15, 2.98, 3.06], [9.14, 2.55, 5.14], [6.54, 2.99, 6.47], [0.7, 0.26, 0.27], [9.82, 6.8, 4.36], [9.66, 8.28, 0.09], [10.09, 2.86, 0.16], [1.27, 8.04, 9.41], [3.44, 10.41, 10.47], [2.46, 0.43, 8.35], [0.2, 6.54, 7.4], [5.48, 9.98, 2.44], [2.69, 2.51, 0.31], [10.38, 4.0, 2.95], [7.5, 8.11, 2.81], [5.76, 9.77, 5.24], [2.01, 6.61, 3.77], [5.66, 1.56, 4.05], [4.3, 4.85, 6.19], [1.39, 2.98, 8.66], [9.57, 3.5, 7.66], [3.25, 10.27, 5.55], [10.79, 1.09, 2.9], [4.6, 2.8, 8.78], [5.58, 3.5, 0.9], [4.73, 4.44, 3.43], [8.24, 8.61, 5.54], [0.76, 4.41, 5.42], [4.18, 8.28, 8.74], [3.01, 5.33, 0.37], [8.57, 6.06, 9.43], [7.25, 5.18, 4.21], [7.65, 2.69, 2.28], [5.26, 7.37, 4.1], [3.28, 7.52, 6.34], [5.95, 7.43, 6.73], [2.96, 0.06, 2.84], [8.42, 0.23, 1.09], [0.24, 6.33, 1.84], [9.38, 8.32, 8.1], [5.58, 8.41, 0.21], [8.25, 6.18, 6.53], [5.62, 6.09, 1.46], [5.6, 5.86, 9.21], [8.45, 5.4, 1.37], [10.43, 0.3, 8.68]], "Sn": [[5.31, 9.8, 9.67], [10.33, 7.12, 9.48], [2.18, 0.74, 6.49], [4.57, 9.02, 6.74], [4.56, 10.83, 4.04], [0.35, 5.57, 3.79], [7.1, 7.09, 4.97], [5.53, 7.92, 2.18], [9.91, 7.71, 6.22], [6.78, 4.61, 2.23]], "Zn": [[9.69, 1.54, 7.0], [7.52, 10.15, 2.49], [8.78, 10.13, 8.66], [7.51, 10.39, 5.81], [2.06, 7.25, 7.8], [3.7, 1.46, 9.89], [1.55, 7.81, 2.22], [1.95, 4.36, 10.02], [3.3, 3.59, 7.6], [6.86, 1.84, 0.55], [0.23, 1.79, 9.75], [10.36, 4.64, 1.09], [4.5, 6.13, 7.61], [7.7, 1.82, 4.05], [9.38, 1.87, 1.7], [5.67, 4.05, 9.9], [10.06, 10.05, 0.86], [3.59, 9.92, 1.35]]}}, "density": {"method": "The volume that VASP's r²SCAN+rVV10 gave after the learned potential's quench.", "known_error": "It was 4% from the measured density (root mean square) in 45 oxide glasses and dense films.", "g_per_cm3": 6.31}, "thermal_conductivity": {"method": "Calculated by the harmonic theory of Allen and Feldman, in r²SCAN+rVV10 without spin, by our plane-wave PAW DFT code. That relaxed the cell's atoms again at its volume, to 0.003 eV/Å, and found its force constants by perturbation theory, at 500 eV and Γ. They were interpolated to 4×4×4 wavevectors, with the long-ranged forces of the Born charges. A mode's diffusivity sums its couplings to the others by the heat flux, and we gave that sum's delta function a Gaussian's standard deviation of 0.94 meV, which is four spacings of the lower half of the modes. The modes have Bose–Einstein statistics, and the structure is frozen at every temperature. Anharmonicity, the long free paths of sound waves, any electrons' heat and a film's interfaces are left out.", "known_error": "It usually reads low, and it failed its check on films. For about 55 bulk oxide glasses at room temperature, it gave a median 0.8 of the measured value, and 0.65 to 1.1 for eight in ten. About a quarter of those were measured as diffusivities, which we multiplied by our own heat capacities. For 19 oxide and nitride films the median was 0.8 too, but that range was 0.5 to 1.6, and it predicted the changes between one laboratory's films no better than assuming none. In–Zn and In–Ga–Zn oxides read 0.45 to 0.75, and no oxide of Hf or Zr could be checked. Other temperatures are nearly unchecked, and the cold values can be much lower still, as Si₃N₄'s was at 100 K.", "at_300_k_w_per_m_k": 0.758, "along_x_y_and_z_at_300_k_w_per_m_k": [0.707, 0.827, 0.739], "by_temperature_w_per_m_k": {"100 K": 0.441, "150 K": 0.571, "200 K": 0.658, "250 K": 0.717, "300 K": 0.758, "400 K": 0.807, "500 K": 0.833, "600 K": 0.848}}, "dielectric_response": {"method": "Perturbation theory in r²SCAN+rVV10 by our DFT code, on a shifted 2×2×2 mesh, with the ions' part from the harmonic modes at Γ. One soft mode can dominate that part in a cell.", "known_error": "These weren't themselves checked against measurements. In 356 oxide cells both constants were a median 2% above those of a method in VASP, whose static constant erred by about 25% against measured oxides. That one was 1.6 to 1.8 times too high for five of nine films with much La or Zr, and only 0.4 to 0.6 of the four highest measured constants, those of Nb₂O₅, SrTa₂O₆, LaLuO₃ and a bismuth borate.", "electronic_dielectric_constant": 4.39, "static_dielectric_constant": 14.8, "mean_born_charges_e": {"In": 3.23, "O": -2.1, "Sn": 3.94, "Zn": 2.17}}, "run_times": ["r²SCAN+rVV10 relaxation, perturbation theory with a field and Allen–Feldman sums in our DFT code (101 atoms): 854 s on 16 vCPUs (AMD EPYC)."]}